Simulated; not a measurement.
{"formula": "BaPdZn2", "space_group": "R3m", "property": "plasma frequency and Fermi velocity", "method": {"name": "r²SCAN", "program": "The DFT code and BoltzTraP2 26.3.1", "known_error": "In our tests on 28 metals, its plasma frequencies missed the measured ones by 13% in the median and were mostly too high, most of all in the magnets Fe and FeSn, at 1.7 and 2.6 times the measured."}, "notes": ["BoltzTraP2 interpolated the bands from 264 irreducible k-points. The sums over the Fermi surface are at 300 K, without spin–orbit coupling. The plasma frequency is Drude's, unscreened. All electrons are taken to have one mean free path λ, which isn't calculated. Correlations that make electrons heavier are left out."], "caution": "The crystal's structure or ground state is in some doubt; see the notes after the results.", "values": {"plasma_frequency_eV": 4.94, "rms_fermi_velocity_1e5_m_per_s": 6.24, "resistivity_times_mean_free_path_1e-16_ohm_m2": 14.0, "lowest_plasma_frequency_eV": 3.23, "highest_plasma_frequency_eV": 5.6, "resistivity_times_mean_free_path_along_best_axis_1e-16_ohm_m2": 11.7, "resistivity_times_mean_free_path_along_worst_axis_1e-16_ohm_m2": 23.1}, "structure": {"cell": {"a": 4.453, "c": 16.987}, "sites": [["Ba", "3a", 0, 0, 0], ["Pd", "3a", 0, 0, 0.1881], ["Zn", "3a", 0, 0, 0.5111], ["Zn", "3a", 0, 0, 0.8116]], "relaxed_in": "r²SCAN", "starting_structure": "a calculated one from the Alexandria database"}, "ground_state": {"method": "r²SCAN", "program": "dft", "energy_above_hull_meV_per_atom": 6, "magnetic_order": "none"}, "notes_on_the_results": {"notes": ["The plasma frequency is 5.60 eV in the ab plane and 3.23 along c, with a root mean square of 4.94. On their own k-mesh, these sums have 0.58 states per eV and atom at the Fermi level.", "The resistivity times λ is 11.7 × 10⁻¹⁶ Ω m² in the ab plane and 23.1 along c, with a harmonic mean of 14.0.", "The remaining notes are on the crystal's structure and ground state.", "The crystal lies 6 meV per atom above another structure of this formula, one from OQMD in space group Cmcm."]}, "run_times": {"this_property": ["r²SCAN single point with band energies, 3 runs (4 atoms, 500 k-points): from 13 s (bands at 98 k-points) to 21 s (bands at 320 k-points) on 4 vCPUs (AMD EPYC), summing to 48 s.", "BoltzTraP2, band interpolation and Boltzmann transport, 2 runs (4 atoms, 3 bands): 7 s (98 irreducible k-points) and 9 s (264 irreducible k-points) on 4 vCPUs (AMD EPYC).", "Together these used 4.3 vCPU-minutes."]}}